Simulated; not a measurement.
{"formula": "SrMgSnSe4", "space_group": "Fdd2", "property": "relaxed structure and ground state", "method": {"name": "revPBE", "program": "dft", "in_general": "The crystal is relaxed with density functional theory in a plane-wave PAW code, using revPBE, a GGA functional, with spin. DFT starts from a learned potential's guess (PET-MAD or PET-OMat) where that lies near the starting structure, and from the starting structure too where the guess goes far. A few collinear magnetic orders are tried wherever a moment survives, and the relaxation keeps the starting symmetry unless such an order lowers it. All this is at 0 K, for perfectly ordered crystals, without zero-point energy, spin–orbit coupling, a Hubbard U or long-range dispersion forces."}, "values": {"volume_Å3_per_atom": 31.04, "density_g_per_cm3": 4.18, "formation_energy_eV_per_atom": -1.069, "band_gap_eV": 1.87, "least_direct_gap_eV": 1.87, "magnetic_order": "none"}, "structure": {"cell": {"a": 22.409, "b": 22.677, "c": 13.683}, "sites": [["Sr", "8a", 0, 0, 0], ["Sr", "8a", 0, 0, 0.4955], ["Sr", "16b", 0.0025, 0.2472, 0.997], ["Mg", "16b", 0.0735, 0.3743, 0.2818], ["Mg", "16b", 0.1117, 0.3765, 0.7491], ["Sn", "16b", 0.0698, 0.125, 0.2063], ["Sn", "16b", 0.114, 0.1248, 0.7455], ["Se", "16b", 0.0306, 0.1235, 0.8735], ["Se", "16b", 0.0311, 0.3759, 0.6143], ["Se", "16b", 0.0393, 0.3742, 0.0999], ["Se", "16b", 0.0408, 0.1267, 0.3878], ["Se", "16b", 0.1233, 0.2129, 0.6273], ["Se", "16b", 0.1236, 0.0384, 0.6235], ["Se", "16b", 0.124, 0.0366, 0.1276], ["Se", "16b", 0.1239, 0.2124, 0.1243]], "relaxed_in": "revPBE", "starting_structure": "a measured one from the Crystallography Open Database", "before_relaxation": {"space_group": "Fdd2", "cell": {"a": 21.76, "b": 21.858, "c": 13.406}, "sites": [["Sr", "8a", 0, 0, 0], ["Sr", "8a", 0, 0, 0.4958], ["Sr", "16b", 0.002, 0.2473, 0.9963], ["Mg", "16b", 0.0738, 0.3746, 0.2809], ["Mg", "16b", 0.1118, 0.3765, 0.7493], ["Sn", "16b", 0.0693, 0.1251, 0.2063], ["Sn", "16b", 0.1148, 0.1246, 0.7467], ["Se", "16b", 0.0317, 0.1232, 0.875], ["Se", "16b", 0.0323, 0.3758, 0.614], ["Se", "16b", 0.0377, 0.3743, 0.1014], ["Se", "16b", 0.0395, 0.1267, 0.3861], ["Se", "16b", 0.1225, 0.2146, 0.6289], ["Se", "16b", 0.1234, 0.037, 0.6249], ["Se", "16b", 0.1241, 0.0352, 0.1288], ["Se", "16b", 0.1236, 0.2144, 0.1262]]}}, "measured": ["Measured at an unlisted temperature: a = 21.760 Å, b = 21.858 Å and c = 13.406 Å (Assoud et al., Chemistry of Materials, 2004; COD 4000405). The relaxed volume is 9.1% larger. In the measured cell, the relaxed fractional coordinates put every atom within 0.05 Å of its measured place."], "notes_on_the_results": {"notes": ["Relaxed SrMgSnSe₄: space group Fdd2, 56 atoms in the primitive cell, 31.04 Å³ per atom, 4.18 g/cm³", "Neighbours: Sr1, Sr2 and Sr3 have 8 Se at 3.29 to 3.46 Å. Mg1 and Mg2 have 4 Se at 2.58 to 2.66 Å [MgSe₄, with angles of 97 to 127°]. Sn1 and Sn2 have 4 Se at 2.56 to 2.60 Å [SnSe₄, with angles of 100 to 122°]. Se1, Se2, Se3, Se4, Se5, Se6, Se7 and Se8 have 1 Sn at 2.56 to 2.60 Å, 1 Mg at 2.58 to 2.66 Å and 2 Sr at 3.29 to 3.46 Å. The shortest Mg–Sn distance is 3.38 Å.", "Formation energy: −1.069 eV per atom, from fcc Sr (space group Fm-3m, ferromagnetic in revPBE, unlike the real metal), hcp Mg (space group P6_3/mmc), grey Sn (space group Fd-3m) and trigonal Se (space group P3_121).", "Magnetism: no moments survive from a start with parallel spins.", "Band gap (revPBE): 1.87 eV, direct, at Γ."]}, "run_times": {"this_calculation": ["The learned potential PET-MAD, first guess at the structure, which DFT may not use (56 atoms): 12 s on 4 vCPUs (Intel Xeon).", "revPBE single point, 2 runs (56 atoms): 46 s (9 k-points, spin-polarised) and 48 s (3×3×3 k-mesh) on 16 vCPUs (AMD EPYC).", "revPBE relaxation (56 atoms, 9 k-points, 6 steps): 53 s on 16 vCPUs (Intel Xeon).", "revPBE single point with band energies, 2 runs (56 atoms, 9 k-points): 51 s (bands at 12 k-points) and 59 s (bands at 14 k-points) on 16 vCPUs (AMD EPYC).", "Together these used 69 vCPU-minutes."]}}